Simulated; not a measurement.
{"molecule": "RuCpEt(CO)2", "what": "How dicarbonyl(cyclopentadienyl)(ethyl)ruthenium ionises, takes up an electron and breaks into ions, in the gas", "formula": "C9H10O2Ru", "ligands": {"Cp": "cyclopentadienyl", "Et": "ethyl", "CO": "carbonyl"}, "about": "Each species is calculated as one molecule in vacuum, in its lowest form found. Molecules are chosen to fill series, and some have never been made.", "series": ["The ions of RuCp(CO)2X, in the gas", "The ions of RuCpEt(CO)ₙ, in the gas", "Ions by the loss of Cp from RuCp(CO)2X, in the gas", "Ions by the loss of Cp from RuCpEt(CO)ₙ, in the gas", "Ions by the loss of X from RuCp(CO)2X, in the gas", "Ions by the loss of Et from RuCpEt(CO)ₙ, in the gas", "Ions by the loss of CO from RuCp(CO)2X, in the gas"], "method": {"program": "PySCF 2.15.1, with density fitting. Our own code converges most of its orbitals, by direct minimisation, moves the atoms, and does some of its sums in a faster order.", "structures": "Relaxed in ωB97X-D3(BJ) and def2-TZVP (def2-SVP on C and H past 12 atoms), with core potentials beyond Kr, and with diffuse s and p functions for an anion. Differences of its forces gave the harmonic vibrations. Hirshfeld's charges and spins rest on spherical, spin-restricted Hartree–Fock atoms in their ground configurations, with fractional fillings.", "search": "A neutral's shapes, conformers and spins were searched with the learned potential OrbMol-v2, and then with DFT. Each ion was relaxed in its likely spins, first in def2-SVP, from the neutral's structure, from forms that the potential proposed and, with up to 8 atoms, from stretched and bent ones. It's the lowest form that any start reached, even if its bonds changed. Other isomers weren't searched for, and may lie lower. For RuEt(CO)2⁺, a low form with other bonds that the search had passed over was then tried in ωB97M-V. Whatever its spin, such a further form is given only if, with the shared terms, it's over 0.05 eV below the first in ωB97M-V, and below it in another functional too.", "energies": "Differences of single points on those structures, with all electrons and scalar relativity (X2C), in x2c-TZVPPall with diffuse s, p and d functions (on H, x2c-TZVPall with a diffuse s). Each electronic state is the lowest found in ωB97X-D3(BJ), and the other methods start from it. Open shells are unrestricted, and so is a singlet where that was found to lower it. The main method is ωB97M-V, whose VV10 term is added after convergence, and B2GP-PLYP is a double hybrid. Each species has the spin that is lowest in ωB97M-V, unless all three other functionals put another lower. PBE0, and r²SCAN more so, tend to spread a hole or an extra electron too widely, which makes such ions too stable. An anion counts only if it holds its electron, in ωB97M-V and at its own structure, since the energy of one that doesn't depends on the basis.", "shared_terms": "Every method's value includes the same spin–orbit shift, from two-component X2C with Boettger's screening, in a split-valence basis, with 30% exact and 70% non-collinear Slater exchange, whose spin part is scaled where a transition metal's spin would otherwise change. In tests that scaling itself lowered a state by up to 0.14 eV (2% of an ionisation energy), and which states had it isn't recorded. The shift can also miss much of a degenerate level's lowering, which matters most in small radicals of heavy metals. Adiabatic values and thresholds are for 0 K, with the same unscaled zero-point energies. Vertical ones have none. An affinity is positive where the anion lies below the neutral.", "neutrals_whose_search_was_refined_in_PBE0-D3(BJ)_in_dft": ["RuCpEt(CO)2", "RuEt(CO)2", "Cp", "RuCp(CO)2", "C2H5", "RuCpEt(CO)", "CO"]}, "checks_against_measurements": ["On 24 measured vertical ionisation energies of transition metals' compounds (d⁰ and d¹⁰ halides and oxides, metallocenes and two carbonyls), ωB97M-V is off by a mean of 0.22 eV (2.3%), which passes the limit of 5% that was set beforehand, as do its trends. It had no case like this one, so this counts as unchecked.", "On 23 measured adiabatic ionisation energies of transition metals' compounds (small oxides, carbonyls, Cp compounds and three monofluorides), ωB97M-V is off by a mean of 0.22 eV (2.9%), which passes the limit of 5% that was set beforehand, as do its trends. It had no case like this one, so this counts as unchecked.", "On 36 measured adiabatic electron affinities of transition metals' compounds (mostly oxides and carbonyls, with only two halides), ωB97M-V is off by a mean of 0.20 eV (9.8%), which passes the limit of 12% that was set beforehand, as do its trends. It had no case like this one, so this counts as unchecked.", "On 14 measured vertical detachment energies (two thirds of them of metal halides' closed-shell anions), ωB97M-V is off by a mean of 0.13 eV (2.7%), but that is too few to judge. It gave no value for 1 more. Its mean signed error is -2.0%, and its largest is 0.22 eV. Its differences between related molecules are 17% off, and 5 of the 5 that are clearly not zero have the right sign. The other methods' mean errors are PBE0-D3(BJ) 11.1% on 14, r²SCAN-D4 15.0% on 14, B2GP-PLYP-D3(BJ) 5.4% on 14, CCSD(T) 1.2% on 14.", "On 16 measured thresholds of dissociative ionisation (of halomethanes, three hydrides and three carbonyls), ωB97M-V is off by a mean of 0.25 eV (2.1%), which passes the limit of 3% that was set beforehand, as do its trends. It had no case like this one, so this counts as unchecked.", "Vertical affinities and the other thresholds have no check of their own."], "check_of_the_search": "120 of these molecules, of up to 25 atoms, were drawn at random and calculated again from other starts, with twice the search. Of 63 main-group ones, 59 kept their ionisation energies and adiabatic affinity within 0.05 eV (about 0.5% of an ionisation energy), and in 1 a value changed by over 0.2 eV or only one search found the ion. Of 57 with a transition metal, 54 kept their ionisation energies and adiabatic affinity within 0.05 eV (about 0.5% of an ionisation energy), and in none a value changed by over 0.2 eV or only one search found the ion.", "check_in_a_second_code": "Psi4 1.11 repeated ωB97M-V's single points for 56 small molecules drawn at random, from its own first guess and with no search for the electronic state. Of 99 adiabatic ionisation energies and affinities, 88 agree within 0.02 eV (about 0.2% of an ionisation energy, or 1% of an affinity), and 9 differ by over 0.1 eV. In 8 of those Psi4's total energies are the higher, as they would be if it stopped in a higher state. The median difference is 0.3 meV. ", "doubts": ["Some of these results are doubtful; see the notes after them."], "ionisation": {"vertical_ionisation_energy": {"eV": {"ωB97M-V": 8.13, "PBE0-D3(BJ)": 8.04, "r²SCAN-D4": 7.96, "B2GP-PLYP-D3(BJ)": 8.38}, "agreement": "They agree on its sign, and span 0.42 eV (5% of ωB97M-V's).", "of_which_eV": {"spin–orbit": -0.01}}, "adiabatic_ionisation_energy": {"eV": {"ωB97M-V": 7.6, "PBE0-D3(BJ)": 7.66, "r²SCAN-D4": 7.68, "B2GP-PLYP-D3(BJ)": 7.8}, "agreement": "They agree on its sign, and span 0.20 eV (3% of ωB97M-V's).", "of_which_eV": {"zero-point": 0.01, "spin–orbit": 0.0}}, "the_ion's_relaxation_from_the_neutral's_structure_in_ωB97M-V_eV": -0.54, "the_orbital_that_is_emptied_in_ωB97M-V": {"percent_on": {"Ru 4d": 43, "C 2p": 41, "O 2p": 10}, "rms_radius_Å": 2.0, "without_that_electron_it_is_a": "doublet"}}, "attachment": {"adiabatic_electron_affinity": {"eV": {"ωB97M-V": 0.09, "PBE0-D3(BJ)": 0.21, "r²SCAN-D4": 0.39, "B2GP-PLYP-D3(BJ)": 0.12}, "agreement": "They agree on its sign, and span 0.30 eV (333% of ωB97M-V's).", "of_which_eV": {"zero-point": 0.13, "spin–orbit": 0.0}}, "anion's_vertical_detachment_energy": {"eV": {"ωB97M-V": 0.96, "PBE0-D3(BJ)": 1.08, "r²SCAN-D4": 1.13, "B2GP-PLYP-D3(BJ)": 0.97}, "agreement": "They agree on its sign, and span 0.17 eV (18% of ωB97M-V's).", "of_which_eV": {"spin–orbit": 0.0}}, "the_extra_electron's_orbital_in_the_relaxed_anion_in_ωB97M-V": {"percent_on": {"C 2p": 45, "Ru 4d": 26, "O 2p": 15, "C 2s": 9, "beyond the free atoms' filled and partly filled shells": 5}, "rms_radius_Å": 2.1, "without_that_electron_it_is_a": "singlet"}, "notes": ["At the neutral's structure, RuCpEt(CO)2⁻ isn't bound in these calculations, so no vertical affinity is given.", "With its dipole of 3.0 D in ωB97M-V, the neutral may hold an electron very weakly at its own structure, farther out than these bases reach."]}, "breaking": {"a_threshold_is": "The least energy that an electron has to bring, for two parts at rest in their lowest forms. An ion can appear later than that, since no barrier or rate of breaking is calculated, and attachment happens only at the molecule's resonances, which aren't calculated either. A negative threshold means that the step gives out energy. To break a bond into neutrals or an ion pair, an electron usually has to excite the molecule first, which can take several eV more than the energy given. Only the breaks that are listed were calculated, and another, such as one within a ligand or the loss of H2 or HX, may need less.", "breaks": [{"parts": [{"species": "RuEt(CO)2", "name": "dicarbonyl(ethyl)ruthenium", "spins": {"RuEt(CO)2": "doublet", "RuEt(CO)2⁺": "singlet", "RuEt(CO)2⁻": "singlet"}, "in_ωB97M-V_eV": {"adiabatic ionisation energy": 6.99, "adiabatic electron affinity": 1.5}, "notes": ["RuEt(CO)2 has 1 further Ru–H contact at a bonding distance (1.87 Å)."]}, {"species": "Cp", "name": "cyclopentadienyl radical", "spins": {"Cp": "doublet", "Cp⁺": "triplet", "Cp⁻": "singlet"}, "in_ωB97M-V_eV": {"adiabatic ionisation energy": 8.32, "adiabatic electron affinity": 1.78}}], "thresholds": [{"bond dissociation energy at 0 K": "RuCpEt(CO)2 → RuEt(CO)2 + Cp", "eV": {"ωB97M-V": 3.74, "PBE0-D3(BJ)": 3.64, "r²SCAN-D4": 3.63, "B2GP-PLYP-D3(BJ)": 4.13}, "agreement": "They agree on its sign, and span 0.50 eV (13% of ωB97M-V's).", "of_which_eV": {"zero-point": -0.26, "spin–orbit": -0.01}}, {"dissociative ionisation": "e⁻ + RuCpEt(CO)2 → RuEt(CO)2⁺ + Cp + 2 e⁻", "eV": {"ωB97M-V": 10.73, "PBE0-D3(BJ)": 10.7, "r²SCAN-D4": 10.7, "B2GP-PLYP-D3(BJ)": 11.14}, "agreement": "They agree on its sign, and span 0.44 eV (4% of ωB97M-V's).", "of_which_eV": {"zero-point": -0.22, "spin–orbit": 0.0}, "dissociation_energy_of_RuCpEt(CO)2⁺_into_these_in_ωB97M-V_eV": 3.12}, {"dissociative ionisation": "e⁻ + RuCpEt(CO)2 → RuEt(CO)2 + Cp⁺ + 2 e⁻", "eV": {"ωB97M-V": 12.06, "PBE0-D3(BJ)": 11.89, "r²SCAN-D4": 11.82, "B2GP-PLYP-D3(BJ)": 12.32}, "agreement": "They agree on its sign, and span 0.50 eV (4% of ωB97M-V's).", "of_which_eV": {"zero-point": -0.18, "spin–orbit": -0.01}, "dissociation_energy_of_RuCpEt(CO)2⁺_into_these_in_ωB97M-V_eV": 4.46}, {"dissociative attachment": "e⁻ + RuCpEt(CO)2 → RuEt(CO)2⁻ + Cp", "eV": {"ωB97M-V": 2.24, "PBE0-D3(BJ)": 2.03, "r²SCAN-D4": 1.87, "B2GP-PLYP-D3(BJ)": 1.98}, "agreement": "They agree on its sign, and span 0.37 eV (17% of ωB97M-V's).", "of_which_eV": {"zero-point": -0.29, "spin–orbit": 0.0}, "dissociation_energy_of_RuCpEt(CO)2⁻_into_these_in_ωB97M-V_eV": 2.33}, {"dissociative attachment": "e⁻ + RuCpEt(CO)2 → RuEt(CO)2 + Cp⁻", "eV": {"ωB97M-V": 1.96, "PBE0-D3(BJ)": 1.91, "r²SCAN-D4": 1.94, "B2GP-PLYP-D3(BJ)": 2.3}, "agreement": "They agree on its sign, and span 0.39 eV (20% of ωB97M-V's).", "of_which_eV": {"zero-point": -0.26, "spin–orbit": -0.01}, "dissociation_energy_of_RuCpEt(CO)2⁻_into_these_in_ωB97M-V_eV": 2.05}, {"ion pair": "e⁻ + RuCpEt(CO)2 → RuEt(CO)2⁺ + Cp⁻ + e⁻", "eV": {"ωB97M-V": 8.95, "PBE0-D3(BJ)": 8.97, "r²SCAN-D4": 9.01, "B2GP-PLYP-D3(BJ)": 9.31}, "agreement": "They agree on its sign, and span 0.36 eV (4% of ωB97M-V's).", "of_which_eV": {"zero-point": -0.21, "spin–orbit": 0.0}}]}, {"parts": [{"species": "RuCp(CO)2", "name": "dicarbonyl(cyclopentadienyl)ruthenium", "spins": {"RuCp(CO)2": "doublet", "RuCp(CO)2⁺": "singlet", "RuCp(CO)2⁻": "singlet"}, "in_ωB97M-V_eV": {"adiabatic ionisation energy": 6.78, "adiabatic electron affinity": 1.72}}, {"species": "C2H5", "name": "ethyl radical", "spins": {"C2H5": "doublet", "C2H5⁺": "singlet", "C2H5⁻": "singlet"}, "in_ωB97M-V_eV": {"adiabatic ionisation energy": 7.99, "adiabatic electron affinity": -0.24}}], "thresholds": [{"bond dissociation energy at 0 K": "RuCpEt(CO)2 → RuCp(CO)2 + C2H5", "eV": {"ωB97M-V": 2.21, "PBE0-D3(BJ)": 2.13, "r²SCAN-D4": 2.04, "B2GP-PLYP-D3(BJ)": 2.35}, "agreement": "They agree on its sign, and span 0.31 eV (14% of ωB97M-V's).", "of_which_eV": {"zero-point": -0.2, "spin–orbit": 0.0}}, {"dissociative ionisation": "e⁻ + RuCpEt(CO)2 → RuCp(CO)2⁺ + C2H5 + 2 e⁻", "eV": {"ωB97M-V": 8.98, "PBE0-D3(BJ)": 9.06, "r²SCAN-D4": 9.1, "B2GP-PLYP-D3(BJ)": 9.24}, "agreement": "They agree on its sign, and span 0.26 eV (3% of ωB97M-V's).", "of_which_eV": {"zero-point": -0.18, "spin–orbit": -0.01}, "dissociation_energy_of_RuCpEt(CO)2⁺_into_these_in_ωB97M-V_eV": 1.38}, {"dissociative ionisation": "e⁻ + RuCpEt(CO)2 → RuCp(CO)2 + C2H5⁺ + 2 e⁻", "eV": {"ωB97M-V": 10.2, "PBE0-D3(BJ)": 10.29, "r²SCAN-D4": 10.33, "B2GP-PLYP-D3(BJ)": 10.44}, "agreement": "They agree on its sign, and span 0.24 eV (2% of ωB97M-V's).", "of_which_eV": {"zero-point": -0.16, "spin–orbit": 0.0}, "dissociation_energy_of_RuCpEt(CO)2⁺_into_these_in_ωB97M-V_eV": 2.6}, {"dissociative attachment": "e⁻ + RuCpEt(CO)2 → RuCp(CO)2⁻ + C2H5", "eV": {"ωB97M-V": 0.48, "PBE0-D3(BJ)": 0.35, "r²SCAN-D4": 0.19, "B2GP-PLYP-D3(BJ)": 0.2}, "agreement": "They agree on its sign, and span 0.29 eV (60% of ωB97M-V's).", "of_which_eV": {"zero-point": -0.25, "spin–orbit": 0.0}, "dissociation_energy_of_RuCpEt(CO)2⁻_into_these_in_ωB97M-V_eV": 0.57}, {"dissociative attachment": "e⁻ + RuCpEt(CO)2 → RuCp(CO)2 + C2H5⁻", "eV": {"ωB97M-V": 2.45, "PBE0-D3(BJ)": 2.51, "r²SCAN-D4": 2.48, "B2GP-PLYP-D3(BJ)": 2.69}, "agreement": "They agree on its sign, and span 0.24 eV (10% of ωB97M-V's).", "of_which_eV": {"zero-point": -0.24, "spin–orbit": 0.0}, "dissociation_energy_of_RuCpEt(CO)2⁻_into_these_in_ωB97M-V_eV": 2.54}, {"ion pair": "e⁻ + RuCpEt(CO)2 → RuCp(CO)2⁻ + C2H5⁺ + e⁻", "eV": {"ωB97M-V": 8.48, "PBE0-D3(BJ)": 8.52, "r²SCAN-D4": 8.47, "B2GP-PLYP-D3(BJ)": 8.29}, "agreement": "They agree on its sign, and span 0.23 eV (3% of ωB97M-V's).", "of_which_eV": {"zero-point": -0.21, "spin–orbit": 0.0}}]}, {"parts": [{"species": "RuCpEt(CO)", "name": "carbonyl(cyclopentadienyl)(ethyl)ruthenium", "spins": {"RuCpEt(CO)": "singlet", "RuCpEt(CO)⁺": "doublet", "RuCpEt(CO)⁻": "doublet"}, "in_ωB97M-V_eV": {"adiabatic ionisation energy": 7.04, "adiabatic electron affinity, to RuCpEt(CO)⁻ (rearranged)": 0.69}, "notes": ["RuCpEt(CO) has 1 further Ru–C contact at a bonding distance (2.25 Å) and 1 further Ru–H contact at a bonding distance (1.74 Å).", "RuCpEt(CO)⁻ has 1 stretched or broken Ru–H bond (3.24 Å)."]}, {"species": "CO", "name": "carbon monoxide", "spins": {"CO": "singlet", "CO⁺": "doublet"}, "in_ωB97M-V_eV": {"adiabatic ionisation energy": 14.21}, "notes": ["No form of CO⁻ was found that holds its electron and lies less than 1 eV above CO, in ωB97X-D3(BJ) and without zero-point energy."]}], "thresholds": [{"bond dissociation energy at 0 K": "RuCpEt(CO)2 → RuCpEt(CO) + CO", "eV": {"ωB97M-V": 1.37, "PBE0-D3(BJ)": 1.65, "r²SCAN-D4": 1.79, "B2GP-PLYP-D3(BJ)": 1.68}, "agreement": "They agree on its sign, and span 0.42 eV (31% of ωB97M-V's).", "of_which_eV": {"zero-point": -0.15, "spin–orbit": 0.0}}, {"dissociative ionisation": "e⁻ + RuCpEt(CO)2 → RuCpEt(CO)⁺ + CO + 2 e⁻", "eV": {"ωB97M-V": 8.42, "PBE0-D3(BJ)": 8.68, "r²SCAN-D4": 8.82, "B2GP-PLYP-D3(BJ)": 8.85}, "agreement": "They agree on its sign, and span 0.43 eV (5% of ωB97M-V's).", "of_which_eV": {"zero-point": -0.11, "spin–orbit": 0.0}, "dissociation_energy_of_RuCpEt(CO)2⁺_into_these_in_ωB97M-V_eV": 0.81}, {"dissociative ionisation": "e⁻ + RuCpEt(CO)2 → RuCpEt(CO) + CO⁺ + 2 e⁻", "eV": {"ωB97M-V": 15.59, "PBE0-D3(BJ)": 15.62, "r²SCAN-D4": 15.62, "B2GP-PLYP-D3(BJ)": 15.7}, "agreement": "They agree on its sign, and span 0.11 eV (1% of ωB97M-V's).", "of_which_eV": {"zero-point": -0.14, "spin–orbit": 0.0}, "dissociation_energy_of_RuCpEt(CO)2⁺_into_these_in_ωB97M-V_eV": 7.98}, {"dissociative attachment": "e⁻ + RuCpEt(CO)2 → RuCpEt(CO)⁻ (rearranged) + CO", "eV": {"ωB97M-V": 0.68, "PBE0-D3(BJ)": 0.96, "r²SCAN-D4": 1.0, "B2GP-PLYP-D3(BJ)": 0.99}, "agreement": "They agree on its sign, and span 0.32 eV (47% of ωB97M-V's).", "of_which_eV": {"zero-point": -0.23, "spin–orbit": 0.0}, "dissociation_energy_of_RuCpEt(CO)2⁻_into_these_in_ωB97M-V_eV": 0.77}, {"ion pair": "e⁻ + RuCpEt(CO)2 → RuCpEt(CO)⁻ (rearranged) + CO⁺ + e⁻", "eV": {"ωB97M-V": 14.89, "PBE0-D3(BJ)": 14.94, "r²SCAN-D4": 14.83, "B2GP-PLYP-D3(BJ)": 15.02}, "agreement": "They agree on its sign, and span 0.19 eV (1% of ωB97M-V's).", "of_which_eV": {"zero-point": -0.23, "spin–orbit": 0.0}}]}], "notes": ["In ωB97M-V the lowest dissociative ionisation here is e⁻ + RuCpEt(CO)2 → RuCpEt(CO)⁺ + CO + 2 e⁻, at 8.42 eV. It's the lowest in the other methods too.", "In ωB97M-V the lowest dissociative attachment here is e⁻ + RuCpEt(CO)2 → RuCp(CO)2⁻ + C2H5, at 0.48 eV. It's the lowest in the other methods too."]}, "structures": [{"species": "RuCpEt(CO)2", "spin": "singlet", "in_ωB97X-D3(BJ)": {"parts": [{"part": "Ru", "count": 1, "Hirshfeld_charge_e": 0.33}, {"part": "Cp", "count": 1, "distances_Å": {"Ru–C": [2.248, 2.251, 2.258, 2.261, 2.262]}, "Hirshfeld_charge_e": -0.02}, {"part": "Et", "count": 1, "distances_Å": {"Ru–C": 2.131}, "Hirshfeld_charge_e": -0.17}, {"part": "CO", "count": 2, "distances_Å": {"Ru–C": 1.862}, "Hirshfeld_charge_e": -0.07}], "angles_degrees": {"C–Ru–C": [87, 92], "C–Ru–Cp": [120, 129, 130]}, "zero_point_energy_eV": 4.609, "atoms_Å": "Ru 0.000 0.000 0.000; C 1.275 1.778 0.517; C 2.089 0.593 0.619; C 1.545 -0.229 1.634; C 0.387 0.436 2.174; C 0.248 1.678 1.496; H 1.446 2.620 -0.152; H 2.972 0.372 0.019; H 1.934 -1.195 1.954; H -0.241 0.076 2.987; H -0.541 2.409 1.667; C -1.889 2.150 -1.152; C -1.926 0.804 -0.431; H -2.906 2.558 -1.297; H -1.428 2.066 -2.150; H -1.313 2.907 -0.596; H -2.536 0.100 -1.019; H -2.440 0.908 0.540; C 0.228 -0.163 -1.841; O 0.380 -0.246 -2.975; C -0.832 -1.664 0.094; O -1.345 -2.687 0.175"}}, {"species": "RuCpEt(CO)2⁺", "spin": "doublet", "⟨S²⟩_in_ωB97M-V": 0.75, "starts_relaxed": {"by the learned potential": 38, "by DFT": 3}, "in_ωB97X-D3(BJ)": {"parts": [{"part": "Ru", "count": 1, "Hirshfeld_charge_e": 0.43, "Hirshfeld_spin": 0.61}, {"part": "Cp", "count": 1, "distances_Å": {"Ru–C": [2.209, 2.22, 2.221, 2.238, 2.25]}, "Hirshfeld_charge_e": 0.32, "Hirshfeld_spin": 0.17}, {"part": "Et", "count": 1, "distances_Å": {"Ru–C": 2.164}, "Hirshfeld_charge_e": 0.02, "Hirshfeld_spin": 0.06}, {"part": "CO", "count": 2, "distances_Å": {"Ru–C": 1.958}, "Hirshfeld_charge_e": 0.11, "Hirshfeld_spin": 0.08}], "angles_degrees": {"C–Ru–C": [83, 99], "C–Ru–Cp": [111, 129, 130]}, "zero_point_energy_eV": 4.617, "atoms_Å": "Ru 0.000 0.000 0.000; C -1.036 0.489 -1.922; C -0.147 -0.595 -2.165; C 1.184 -0.168 -1.871; C 1.119 1.206 -1.474; C -0.252 1.611 -1.507; H -2.117 0.476 -2.063; H -0.437 -1.585 -2.511; H 2.089 -0.766 -1.973; H 1.968 1.831 -1.195; H -0.637 2.598 -1.245; C 0.696 -3.052 -0.285; C -0.417 -2.118 0.157; H 0.391 -4.093 -0.084; H 1.635 -2.883 0.263; H 0.917 -2.986 -1.360; H -0.634 -2.273 1.225; H -1.351 -2.297 -0.392; C -1.553 0.151 1.183; O -2.482 0.228 1.819; C 1.372 -0.399 1.328; O 2.195 -0.642 2.063"}}, {"species": "RuCpEt(CO)2⁻", "spin": "doublet", "⟨S²⟩_in_ωB97M-V": 0.76, "starts_relaxed": {"by the learned potential": 34, "by DFT": 3}, "in_ωB97X-D3(BJ)": {"parts": [{"part": "Ru", "count": 1, "Hirshfeld_charge_e": 0.31, "Hirshfeld_spin": 0.32}, {"part": "Cp", "count": 1, "distances_Å": {"Ru–C": [2.345, 2.378, 2.381, 2.388, 2.4]}, "Hirshfeld_charge_e": -0.41, "Hirshfeld_spin": 0.14}, {"part": "Et", "count": 1, "distances_Å": {"Ru–C": 2.114}, "Hirshfeld_charge_e": -0.29, "Hirshfeld_spin": 0.01}, {"part": "CO", "count": 1, "distances_Å": {"Ru–C": 1.94}, "Hirshfeld_charge_e": -0.37, "Hirshfeld_spin": 0.51}, {"part": "CO", "count": 1, "distances_Å": {"Ru–C": 1.804}, "Hirshfeld_charge_e": -0.25, "Hirshfeld_spin": 0.02}], "angles_degrees": {"C–Ru–C": [86, 87, 92], "C–Ru–Cp": [121, 124, 132]}, "zero_point_energy_eV": 4.479, "atoms_Å": "Ru 0.000 0.000 0.000; C 1.741 1.637 0.222; C 2.330 0.347 0.346; C 1.779 -0.278 1.502; C 0.879 0.645 2.125; C 0.831 1.804 1.308; H 1.920 2.352 -0.581; H 3.042 -0.102 -0.346; H 2.034 -1.271 1.873; H 0.295 0.468 3.028; H 0.200 2.677 1.479; C -2.685 1.228 0.870; C -1.791 1.062 -0.363; H -3.574 1.863 0.672; H -2.138 1.687 1.711; H -3.055 0.252 1.229; H -1.493 2.062 -0.735; H -2.383 0.608 -1.178; C 0.063 -0.269 -1.921; O -0.484 -0.746 -2.857; C -1.019 -1.468 0.251; O -1.707 -2.400 0.398"}}], "notes_on_the_results": {"doubts": ["In B2GP-PLYP-D3(BJ), RuCpEt(CO)2⁺ at the neutral's structure slid away from the electronic state that it started in."]}, "run_times": ["ωB97X-D3(BJ) relaxations of a neutral species, with its vibrations, and its single points in four functionals and with spin–orbit coupling, and its ions at that structure, its Hartree–Fock orbitals and its dipole in small fields, in PySCF, 2 runs (20 to 22 atoms): 729 to 1,595 s each on 16 vCPUs (AMD EPYC).", "search over the ions' shapes, conformers and spins, with the learned potential OrbMol-v2, 6 runs (7 to 22 atoms): 28 to 264 s each on 4 vCPUs (AMD EPYC).", "ωB97X-D3(BJ) relaxations of a cation, with its vibrations, and its single points in four functionals and with spin–orbit coupling, in PySCF, 2 runs (20 to 22 atoms): 807 to 1,858 s each on 16 vCPUs (AMD EPYC, Intel Xeon).", "ωB97X-D3(BJ) relaxations of an anion, with its vibrations, and its single points in four functionals and with spin–orbit coupling, in PySCF, 2 runs (20 to 22 atoms): 1,355 to 2,274 s each on 16 vCPUs (AMD EPYC, Intel Xeon).", "ωB97X-D3(BJ) relaxations of a neutral species, with its vibrations, and its single points in four functionals and with spin–orbit coupling, and its ions at that structure, its Hartree–Fock orbitals and its dipole in small fields, in PySCF, 2 runs (12 to 15 atoms): 1,474 to 1,733 s each on 8 vCPUs (AMD EPYC).", "ωB97X-D3(BJ) relaxations of a cation, with its vibrations, and its single points in four functionals and with spin–orbit coupling, in PySCF, 2 runs (12 to 15 atoms): 996 to 1,146 s each on 8 vCPUs (AMD EPYC, Intel Xeon).", "ωB97X-D3(BJ) relaxations of an anion, with its vibrations, and its single points in four functionals and with spin–orbit coupling, in PySCF, 2 runs (12 to 15 atoms): 1,344 to 1,974 s each on 8 vCPUs (AMD EPYC).", "ωB97X-D3(BJ) relaxations of a cation, with its vibrations, and its single points in four functionals and with spin–orbit coupling, in PySCF, 4 runs (2 to 12 atoms): 26 to 545 s each on 4 vCPUs (AMD EPYC).", "ωB97X-D3(BJ) relaxations of a neutral species, with its vibrations, and its single points in four functionals and with spin–orbit coupling, and its ions at that structure, its Hartree–Fock orbitals and its dipole in small fields, in PySCF, 3 runs (2 to 10 atoms): 21 to 519 s each on 4 vCPUs (AMD EPYC).", "ωB97X-D3(BJ) relaxations of an anion, with its vibrations, and its single points in four functionals and with spin–orbit coupling, in PySCF, 2 runs (7 to 10 atoms): 101 to 441 s each on 4 vCPUs (AMD EPYC, Intel Xeon).", "ωB97X-D3(BJ) relaxations of an anion, in PySCF (2 atoms): 14 s on 4 vCPUs (AMD EPYC)."]}